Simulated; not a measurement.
{"material": "amorphous Sn₆₉In₁₉Ga₁₂ oxide", "nominal_atomic_percent": {"Ga": 4.22, "In": 6.68, "O": 64.85, "Sn": 24.25}, "how_its_cells_were_made": "The learned potential PET-MAD-S 1.6 cooled 6 melts of about 100 atoms (starting temperature 3300 to 3800 K) at 73 to 240 K/ps, with its pressure corrected to DFT's, to 45% of their starting temperature, and then to 300 K in a few ps. VASP, in r²SCAN+rVV10 without spin, then relaxed each glass's atoms and volume at 0 K. Springs kept the hot anions from pairing. So fast a quench leaves more disorder than a real glass has, and the composition may really crystallise or unmix.", "cell": "Number 3 of 6. One cell's values scatter about the glass's.", "atoms_in_the_cell": {"Ga": 3, "In": 7, "O": 63, "Sn": 24}, "structure": {"method": "A learned potential's quench, last relaxed in r²SCAN+rVV10 by our DFT code.", "cubic_cell_side_angstrom": 10.739, "positions_angstrom": {"Ga": [[1.9, 10.02, 0.3], [4.28, 6.05, 3.1], [6.75, 0.54, 8.83]], "In": [[2.68, 3.02, 4.11], [5.33, 8.16, 0.36], [9.77, 1.09, 7.63], [8.92, 2.06, 4.11], [7.45, 7.95, 8.23], [0.1, 4.83, 3.19], [3.75, 2.27, 10.12]], "O": [[7.57, 0.86, 7.18], [5.75, 1.37, 10.11], [7.9, 0.4, 1.46], [5.85, 9.28, 2.09], [8.04, 6.19, 6.57], [4.59, 2.23, 5.13], [2.55, 0.88, 3.38], [0.34, 7.82, 6.76], [8.89, 8.65, 1.21], [8.48, 9.05, 6.72], [0.4, 9.41, 3.9], [4.21, 4.29, 3.53], [3.25, 9.0, 3.37], [7.34, 9.69, 9.63], [2.34, 1.14, 0.55], [10.13, 10.2, 8.94], [7.46, 3.61, 0.48], [10.59, 5.13, 7.12], [6.97, 3.52, 5.92], [9.57, 2.41, 6.1], [4.98, 7.27, 4.29], [2.08, 4.45, 10.38], [3.03, 0.86, 8.6], [9.87, 2.72, 1.12], [1.5, 3.44, 2.4], [4.88, 1.42, 2.15], [4.53, 2.86, 7.98], [6.07, 8.33, 6.33], [5.25, 10.65, 7.57], [0.12, 10.68, 0.83], [2.4, 5.5, 7.64], [8.08, 10.71, 4.32], [10.7, 2.82, 8.83], [2.92, 10.32, 5.96], [3.56, 6.95, 10.18], [0.01, 1.36, 3.55], [9.76, 5.05, 10.01], [7.13, 2.48, 3.1], [0.01, 6.87, 4.35], [8.48, 1.33, 9.61], [6.62, 5.33, 3.76], [8.1, 8.06, 4.14], [5.29, 10.18, 4.7], [0.01, 6.22, 1.55], [7.31, 6.56, 0.15], [1.61, 8.37, 1.2], [1.87, 9.33, 9.3], [10.6, 10.48, 6.16], [7.98, 3.83, 8.27], [9.23, 7.73, 9.29], [0.83, 6.76, 9.58], [2.5, 6.24, 2.47], [4.87, 3.46, 0.75], [9.21, 4.22, 4.29], [1.97, 2.01, 5.91], [5.43, 5.12, 9.23], [5.26, 5.68, 6.71], [3.97, 9.75, 10.73], [5.11, 6.38, 1.51], [3.46, 8.16, 7.39], [5.51, 7.94, 8.99], [2.46, 7.37, 5.03], [1.49, 4.62, 4.77]], "Sn": [[0.75, 1.74, 1.67], [8.92, 4.29, 6.36], [7.73, 9.48, 2.7], [4.0, 8.64, 5.43], [4.31, 10.56, 2.95], [6.07, 4.05, 7.65], [3.8, 9.68, 8.72], [9.27, 6.73, 0.29], [6.7, 6.71, 5.17], [3.73, 1.4, 6.77], [6.49, 1.94, 1.18], [9.09, 3.19, 10.07], [1.98, 6.36, 0.49], [1.28, 6.11, 6.01], [1.26, 0.36, 4.89], [4.13, 6.45, 8.3], [0.26, 8.44, 8.6], [9.85, 8.63, 5.3], [1.52, 7.91, 3.2], [9.05, 10.34, 10.65], [6.01, 5.02, 0.39], [5.9, 3.53, 4.24], [0.78, 4.72, 8.88], [6.91, 10.19, 5.95]]}}, "density": {"method": "The volume that VASP's r²SCAN+rVV10 gave after the learned potential's quench.", "known_error": "It was 4% from the measured density (root mean square) in 45 oxide glasses and dense films.", "g_per_cm3": 6.53}, "thermal_conductivity": {"method": "Calculated by the harmonic theory of Allen and Feldman, in r²SCAN+rVV10 without spin, by our plane-wave PAW DFT code. That relaxed the cell's atoms again at its volume, to 0.003 eV/Å, and found its force constants by perturbation theory, at 500 eV and Γ. They were interpolated to 4×4×4 wavevectors, with the long-ranged forces of the Born charges. A mode's diffusivity sums its couplings to the others by the heat flux, and we gave that sum's delta function a Gaussian's standard deviation of 1.1 meV, which is four spacings of the lower half of the modes. The modes have Bose–Einstein statistics, and the structure is frozen at every temperature. Anharmonicity, the long free paths of sound waves, any electrons' heat and a film's interfaces are left out.", "known_error": "It usually reads low, and it failed its check on films. For about 55 bulk oxide glasses at room temperature, it gave a median 0.8 of the measured value, and 0.65 to 1.1 for eight in ten. About a quarter of those were measured as diffusivities, which we multiplied by our own heat capacities. For 19 oxide and nitride films the median was 0.8 too, but that range was 0.5 to 1.6, and it predicted the changes between one laboratory's films no better than assuming none. In–Zn and In–Ga–Zn oxides read 0.45 to 0.75, and no oxide of Hf or Zr could be checked. Other temperatures are nearly unchecked, and the cold values can be much lower still, as Si₃N₄'s was at 100 K.", "at_300_k_w_per_m_k": 0.81, "along_x_y_and_z_at_300_k_w_per_m_k": [0.823, 0.762, 0.845], "by_temperature_w_per_m_k": {"100 K": 0.438, "150 K": 0.586, "200 K": 0.688, "250 K": 0.76, "300 K": 0.81, "400 K": 0.872, "500 K": 0.906, "600 K": 0.926}}, "dielectric_response": {"method": "Perturbation theory in r²SCAN+rVV10 by our DFT code, on a shifted 2×2×2 mesh, with the ions' part from the harmonic modes at Γ. One soft mode can dominate that part in a cell.", "known_error": "These weren't themselves checked against measurements. In 356 oxide cells both constants were a median 2% above those of a method in VASP, whose static constant erred by about 25% against measured oxides. That one was 1.6 to 1.8 times too high for five of nine films with much La or Zr, and only 0.4 to 0.6 of the four highest measured constants, those of Nb₂O₅, SrTa₂O₆, LaLuO₃ and a bismuth borate.", "electronic_dielectric_constant": 4.29, "static_dielectric_constant": 14.9, "mean_born_charges_e": {"Ga": 3.09, "In": 3.45, "O": -2.08, "Sn": 4.06}}, "notes_on_the_results": {"remarks": ["1 of the 6 melts showed Bragg peaks at first, and ended amorphous only when cooled again, faster."]}, "run_times": ["r²SCAN+rVV10 relaxation, perturbation theory with a field and Allen–Feldman sums in our DFT code (97 atoms): 630 s on 16 vCPUs (AMD EPYC)."]}